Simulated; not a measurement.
{"material": "amorphous SiO₂/largely crystalline HfO₂ with an oxide layer of 50% Ba and 50% Li", "family": "dipole layers between amorphous silica and largely crystalline hafnia", "design": {"dopant": "Li", "codopant": "Ba", "share": 50}, "added_cations_1e14_per_cm2": {"Ba": 3.63, "Li": 3.63}, "method": "Learned potentials made this structure. NEP89 quenched the two films, and PET-MAD relaxed them, and then, with every mass set to 25 u, melted the middle of the stack at 5000 K, held it at 3200 K for 4.5 ps, cooled it to 1400 K in 9 ps and then to 100 K, and relaxed it. r²SCAN at 500 eV (PAW, Γ point, dipole correction) then relaxed it for up to 12 steps, towards 0.12 eV/Å. Atoms tagged 0 stayed where the potentials put them, and those tagged 2 moved as one body. The undoped stacks' and crystalline oxides' values were calculated beforehand in the DFT code, with the same PAW files. A threshold shift is the vacuum step of a blank, which is the same stack with a layer of HfO₂, less this stack's.", "check_against_measurements": "This method missed its check: for six elements, differences between mean shifts were 0.32 V off, where 0.25 was allowed and predicting no change gives 0.44. That supports a large change's direction, and not its size. The other quantities are unchecked. No measured shift was compared for Ba. No measured shift was compared for Li.", "limits": "There is no silicon channel, gate metal or fixed charge, and the layer was put at the interface by hand. The potentials have no explicit long-range electrostatics. PET-MAD's energies favour large dipoles more than r²SCAN's do, so it probably exaggerates differences between layers. The slab's free faces can set its gap. The melt's height is fixed by an assumed volume for each oxide, which the added thickness mostly repeats.", "note": "This is one small glass. Its step scatters from glass to glass by 0.6 to 1.2 V, depending on the layer, so only the mean of many is a prediction. A state's shares are as the DFT code divides it among the atoms, and another division would give other shares.", "zero_of_the_shifts": "The blank only adds HfO₂ to HfO₂, which should shift nothing, yet its vacuum step lies 0.26 ± 0.05 V from that of the stack with no layer, for an unknown cause. So the zero of these shifts is unsure by about that much, and those from the blank were mostly more negative than the measured ones.", "threshold_shift_of_all_cells_V": {"mean": -1.158, "standard_error": 0.077, "cells": 126, "mean_from_the_stack_with_no_layer": -0.893}, "r2SCAN": {"vacuum_step_hafnia_less_silica_eV": -0.694, "slab_gap_eV": 3.04, "highest_filled_state_shares": {"O": 0.91, "Si": 0.02, "Hf": 0.01, "Ba": 0.02, "Li": 0.04}, "lowest_empty_state_shares": {"O": 0.57, "Si": 0.42, "Hf": 0.0, "Ba": 0.0, "Li": 0.01}, "threshold_shift_V": -0.602, "largest_force_left_eV_per_angstrom": 0.117, "dopants": {"Ba": {"effective_coordination_number": 5.35, "oxygen_bond_angstrom": 2.711, "share_of_its_oxygens_on_Si": 0.63, "share_of_its_oxygens_on_Hf": 0.47}, "Li": {"effective_coordination_number": 3.06, "oxygen_bond_angstrom": 1.965, "share_of_its_oxygens_on_Si": 0.82, "share_of_its_oxygens_on_Hf": 0.36}}, "Si_O_Si_bridges": 40, "oxygens_on_one_Si": 15, "O_O_bonds": 0}, "structure_from_the_learned_potentials": {"cell_angstrom": [10.5, 10.5, 28.0], "elements": "O O Si O O O O Si O O O Si O O O Si O Si Si O O O O O O O Si O Si Si O O O Si O O Si O Si O Si O O O O Si O O Si O Si O O O O Si O O Si O O Si Si O O Si Si O Si Si O O O O Hf O O O O O O O O O Hf Hf O Hf Hf O O Hf O Hf O O O Hf O Hf Hf O O O O O O Hf Hf O O O Hf Hf O O Hf O Hf O O Hf O O O Hf O O O O Hf Hf O Hf O O O Hf O O O O Hf Hf O Ba Li O Li O O Li Ba O Ba Li Ba O", "tags": "10001001100001100100101100100110101011111001100111110011100001001111001122121112221222121112211211212121222122111212121122221221111222112111212111111111111111", "positions_angstrom": [[6.257, 8.582, 9.788], [10.329, 9.98, 5.341], [3.38, 1.358, 6.044], [6.757, 5.049, 8.238], [0.947, 9.509, 9.712], [6.169, 8.656, 5.541], [4.841, 9.188, 7.724], [7.499, 9.985, 15.86], [4.378, 2.398, 12.122], [3.032, 5.545, 5.116], [8.821, 7.913, 5.417], [7.364, 7.682, 6.085], [7.902, 3.769, 6.269], [8.432, 7.23, 10.247], [5.128, 1.135, 9.887], [0.332, 0.782, 6.16], [10.494, 8.426, 7.45], [4.963, 2.046, 8.584], [10.331, 9.633, 8.539], [9.469, 2.91, 8.266], [1.272, 9.0, 14.55], [4.723, 3.605, 8.866], [4.71, 6.592, 8.81], [6.689, 2.08, 8.162], [10.488, 4.592, 6.561], [1.016, 7.548, 5.151], [0.973, 4.562, 10.705], [3.54, 8.05, 5.779], [9.413, 3.357, 6.705], [4.797, 8.237, 9.077], [8.049, 5.644, 16.448], [0.295, 0.471, 7.763], [0.622, 3.084, 11.176], [10.304, 8.426, 5.819], [2.396, 4.938, 11.352], [1.853, 0.997, 5.724], [2.296, 9.674, 10.597], [9.141, 7.358, 12.863], [4.42, 0.935, 11.363], [5.658, 4.436, 13.267], [1.143, 10.109, 13.371], [9.912, 2.078, 5.838], [6.963, 6.157, 5.781], [5.628, 5.12, 10.735], [0.932, 4.742, 9.052], [3.625, 4.202, 5.882], [1.872, 6.428, 7.282], [8.601, 0.57, 15.283], [7.763, 8.247, 9.205], [3.512, 8.681, 10.01], [5.388, 5.099, 9.169], [10.244, 0.177, 12.804], [3.558, 1.579, 7.651], [3.666, 2.724, 5.193], [8.331, 1.646, 10.374], [8.112, 2.216, 8.968], [5.065, 10.343, 12.29], [4.324, 0.111, 5.578], [2.386, 6.914, 5.798], [5.187, 4.408, 6.25], [7.48, 7.823, 7.684], [9.003, 6.408, 11.604], [4.714, 9.126, 6.122], [2.556, 3.998, 7.106], [1.924, 9.241, 12.115], [6.302, 5.487, 12.176], [5.006, 2.961, 13.555], [2.872, 0.674, 10.794], [6.7, 4.818, 6.627], [1.29, 4.928, 7.518], [10.38, 5.69, 11.22], [8.804, 9.543, 9.133], [6.335, 5.732, 22.819], [1.084, 8.486, 21.059], [4.91, 0.078, 18.021], [1.076, 5.759, 20.867], [5.885, 6.923, 12.707], [4.035, 1.959, 17.442], [9.36, 6.925, 18.844], [4.588, 8.488, 21.047], [4.587, 0.513, 20.862], [6.335, 0.482, 22.815], [10.254, 1.708, 18.66], [2.832, 5.734, 22.813], [9.837, 9.606, 21.356], [8.083, 1.769, 22.452], [2.76, 3.74, 19.254], [8.083, 7.018, 22.449], [0.996, 10.454, 18.553], [1.905, 0.967, 13.941], [1.433, 2.99, 16.518], [4.584, 1.771, 22.446], [4.583, 3.237, 21.056], [4.64, 6.93, 18.828], [6.612, 4.162, 19.283], [9.834, 8.171, 22.884], [4.677, 5.229, 17.806], [8.071, 8.524, 18.724], [6.332, 8.174, 22.871], [4.696, 3.383, 18.656], [4.584, 7.023, 22.44], [6.1, 1.751, 18.983], [6.332, 2.923, 22.88], [9.162, 3.189, 14.537], [1.08, 3.234, 21.056], [9.832, 5.729, 22.819], [8.09, 8.483, 21.059], [8.069, 5.381, 18.346], [9.83, 4.353, 21.349], [9.831, 2.921, 22.877], [8.174, 8.857, 16.8], [0.831, 5.377, 17.665], [8.079, 2.269, 19.089], [2.831, 4.354, 21.349], [9.772, 9.554, 19.276], [2.838, 8.173, 22.87], [2.596, 8.843, 16.102], [9.838, 0.481, 22.828], [0.932, 3.467, 18.319], [9.537, 4.095, 19.23], [2.832, 2.922, 22.876], [2.837, 9.606, 21.345], [8.09, 0.507, 20.871], [4.586, 5.758, 20.864], [2.806, 7.03, 19.414], [1.083, 1.77, 22.448], [2.839, 0.482, 22.813], [6.687, 9.29, 14.672], [4.482, 8.492, 17.569], [6.383, 9.574, 19.231], [2.722, 1.671, 15.71], [6.334, 4.354, 21.35], [8.081, 3.23, 21.056], [1.081, 7.02, 22.448], [3.918, 10.408, 15.872], [3.802, 3.025, 14.601], [8.082, 5.757, 20.867], [0.941, 6.897, 18.851], [6.749, 6.933, 18.717], [2.907, 10.179, 19.133], [1.08, 0.511, 20.867], [1.224, 8.441, 17.635], [6.341, 9.606, 21.345], [7.75, 2.36, 15.452], [6.201, 2.054, 14.169], [3.211, 6.932, 12.625], [10.176, 1.536, 14.259], [3.378, 7.335, 15.182], [5.173, 10.396, 14.257], [1.496, 0.328, 16.72], [7.891, 5.238, 11.945], [2.392, 2.98, 11.908], [7.764, 9.568, 12.385], [7.969, 3.065, 17.317], [5.91, 6.877, 15.435], [10.008, 1.715, 11.43], [10.03, 5.572, 14.937], [6.529, 0.451, 16.747]]}, "structure_after_r2SCAN": {"cell_angstrom": [10.5, 10.5, 28.0], "elements": "O O Si O O O O Si O O O Si O O O Si O Si Si O O O O O O O Si O Si Si O O O Si O O Si O Si O Si O O O O Si O O Si O Si O O O O Si O O Si O O Si Si O O Si Si O Si Si O O O O Hf O O O O O O O O O Hf Hf O Hf Hf O O Hf O Hf O O O Hf O Hf Hf O O O O O O Hf Hf O O O Hf Hf O O Hf O Hf O O Hf O O O Hf O O O O Hf Hf O Hf O O O Hf O O O O Hf Hf O Ba Li O Li O O Li Ba O Ba Li Ba O", "tags": "10001001100001100100101100100110101011111001100111110011100001001111001122121112221222121112211211212121222122111212121122221221111222112111212111111111111111", "positions_angstrom": [[6.255, 8.571, 9.778], [10.329, 9.98, 5.341], [3.38, 1.358, 6.044], [6.757, 5.049, 8.238], [0.958, 9.454, 9.667], [6.169, 8.656, 5.541], [4.841, 9.188, 7.724], [7.263, 9.946, 15.674], [4.269, 2.446, 11.974], [3.032, 5.545, 5.116], [8.821, 7.913, 5.417], [7.364, 7.682, 6.085], [7.902, 3.769, 6.269], [8.406, 7.182, 10.2], [5.152, 1.133, 9.836], [0.332, 0.782, 6.16], [10.494, 8.426, 7.45], [4.969, 2.054, 8.551], [10.331, 9.633, 8.539], [9.469, 2.91, 8.266], [1.1, 9.022, 14.395], [4.723, 3.605, 8.866], [4.706, 6.595, 8.735], [6.678, 2.089, 8.097], [10.488, 4.592, 6.561], [1.016, 7.548, 5.151], [0.898, 4.472, 10.692], [3.54, 8.05, 5.779], [9.413, 3.357, 6.705], [4.805, 8.225, 9.058], [7.908, 5.595, 16.17], [0.295, 0.471, 7.763], [0.532, 2.982, 11.09], [10.304, 8.426, 5.819], [2.278, 4.833, 11.428], [1.853, 0.997, 5.724], [2.31, 9.663, 10.522], [9.105, 7.327, 12.805], [4.359, 0.969, 11.264], [5.481, 4.511, 13.211], [1.028, 10.097, 13.197], [9.912, 2.078, 5.838], [6.963, 6.157, 5.781], [5.55, 5.158, 10.697], [0.942, 4.734, 9.05], [3.625, 4.202, 5.882], [1.872, 6.428, 7.282], [8.372, 0.472, 15.014], [7.763, 8.243, 9.198], [3.509, 8.644, 9.97], [5.368, 5.106, 9.133], [10.124, 0.113, 12.606], [3.558, 1.579, 7.651], [3.666, 2.724, 5.193], [8.234, 1.661, 10.353], [8.081, 2.241, 8.943], [4.96, 10.371, 12.205], [4.324, 0.111, 5.578], [2.386, 6.914, 5.798], [5.187, 4.408, 6.25], [7.48, 7.823, 7.684], [8.934, 6.362, 11.567], [4.714, 9.126, 6.122], [2.556, 3.998, 7.106], [1.917, 9.246, 12.03], [6.205, 5.529, 12.135], [4.806, 3.032, 13.424], [2.842, 0.677, 10.643], [6.7, 4.818, 6.627], [1.29, 4.928, 7.518], [10.273, 5.578, 11.187], [8.803, 9.538, 9.131], [6.058, 5.705, 22.551], [0.808, 8.459, 20.791], [4.652, 0.075, 17.808], [0.8, 5.731, 20.6], [5.811, 6.987, 12.613], [3.808, 1.977, 17.192], [9.097, 6.879, 18.623], [4.312, 8.46, 20.779], [4.31, 0.485, 20.594], [6.058, 0.454, 22.547], [9.987, 1.686, 18.386], [2.556, 5.706, 22.545], [9.561, 9.578, 21.088], [7.806, 1.742, 22.184], [2.487, 3.72, 18.991], [7.807, 6.99, 22.181], [0.716, 10.435, 18.289], [1.764, 0.988, 13.715], [1.157, 3.012, 16.26], [4.308, 1.743, 22.178], [4.307, 3.209, 20.789], [4.368, 6.914, 18.598], [6.36, 4.134, 19.011], [9.558, 8.143, 22.616], [4.394, 5.222, 17.573], [7.805, 8.463, 18.496], [6.056, 8.146, 22.603], [4.43, 3.386, 18.416], [4.308, 6.995, 22.173], [5.825, 1.732, 18.771], [6.056, 2.896, 22.612], [9.028, 3.066, 14.315], [0.804, 3.206, 20.788], [9.555, 5.701, 22.551], [7.814, 8.455, 20.791], [7.834, 5.33, 18.062], [9.553, 4.325, 21.081], [9.554, 2.894, 22.609], [7.95, 8.806, 16.583], [0.572, 5.369, 17.434], [7.786, 2.231, 18.839], [2.554, 4.327, 21.081], [9.501, 9.517, 19.014], [2.561, 8.145, 22.602], [2.411, 8.827, 15.936], [9.561, 0.453, 22.56], [0.661, 3.452, 18.072], [9.275, 4.061, 18.973], [2.555, 2.895, 22.608], [2.561, 9.578, 21.077], [7.813, 0.48, 20.603], [4.309, 5.73, 20.596], [2.536, 7.039, 19.187], [0.806, 1.742, 22.18], [2.562, 0.454, 22.545], [6.398, 9.255, 14.528], [4.226, 8.484, 17.355], [6.116, 9.523, 18.982], [2.499, 1.698, 15.517], [6.058, 4.327, 21.083], [7.804, 3.202, 20.788], [0.805, 6.992, 22.18], [3.702, 10.423, 15.701], [3.533, 3.096, 14.386], [7.805, 5.73, 20.599], [0.669, 6.895, 18.612], [6.489, 6.876, 18.383], [2.646, 10.189, 18.852], [0.803, 0.484, 20.599], [0.96, 8.436, 17.397], [6.064, 9.578, 21.078], [7.585, 2.3, 15.23], [5.968, 2.105, 14.056], [3.098, 6.892, 12.534], [9.987, 1.399, 14.127], [3.16, 7.304, 15.029], [4.949, 10.401, 14.118], [1.255, 0.364, 16.484], [7.787, 5.233, 11.94], [2.199, 2.852, 12.037], [7.635, 9.501, 12.333], [7.716, 3.05, 17.071], [5.744, 6.851, 15.323], [9.865, 1.674, 11.396], [9.993, 5.43, 14.749], [6.355, 0.449, 16.576]]}, "run_times": ["melt and quench of 2 cells with the learned potential PET-MAD, 64 runs (158 atoms): 1,966 to 4,964 s each on 4 vCPUs (AMD EPYC, Intel Xeon).", "r²SCAN relaxation, 126 runs (158 atoms): 101 to 1,729 s each on 16 vCPUs (AMD EPYC, Intel Xeon).", "HSE06 single point, 4 runs (158 atoms): 410 to 620 s each on 16 vCPUs (AMD EPYC)."]}